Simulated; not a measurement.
{"formula": "Ce3S4", "space_group": "I-43d", "property": "a calculation that gave no result", "of": {"calculation": "a slab", "settings": {"faces": 3, "most_electrons": 2100, "hybrid_electrons": 1200, "states": true, "thickness": 12, "hybrid": false}, "face": "(1 0 0)", "cut": "2 of 3"}, "method": {"name": "a slab, for the crystal as relaxed in r²SCAN", "program": "dft"}, "notes": ["The remaining notes are on the crystal's structure and ground state.", "r²SCAN leaves the 4f electron of trivalent Ce at the Fermi level, which can make an insulator a metal. A partly filled 4f shell has several states in r²SCAN, and a calculation can end in one that is up to 0.1 eV per atom above the lowest.", "r²SCAN can give a metal moments that are too large, or that the real one lacks, and can choose the wrong order."], "caution": "Some of these results are doubtful; see the notes after them.", "structure": {"cell": {"a": 8.681}, "sites": [["Ce", "12a", 0.375, 0, 0.25], ["S", "16c", 0.074, 0.074, 0.074]], "relaxed_in": "r²SCAN", "starting_structure": "a calculated one from the Materials Project"}, "ground_state": {"method": "r²SCAN", "program": "dft", "energy_above_hull_meV_per_atom": 1, "magnetic_order": "ferromagnetic", "kind_of_order_is_decided_in_this_method": false}, "notes_on_the_results": {"notes": ["Those differ slightly, which adds to the error of any difference between the runs, and can by itself fail a check.", "The slab of (1 0 0) gave no values. A run needed more time or memory than it was given.", "The remaining notes are on the crystal's structure and ground state.", "The magnetic order is undecided, since an order that lay near or below parallel spins in rougher runs has no final run on this structure.", "A distortion to a lower symmetry shifts atoms by up to 0.02 Å, which is averaged out in the structure that is given."]}, "run_times": {"this_calculation": ["The learned potential PET-OMat, first guess at the structure, which DFT may not use (28 atoms): 12 s on 4 vCPUs (Intel Xeon).", "The learned potential PET-OMat, screening and relaxations of candidate slabs, 4 runs: from 52 s (at most 96 atoms, 1 face) to 99 s (at most 96 atoms, 7 faces) on 16 vCPUs, summing to 4.8 min.", "r²SCAN relaxation in a fixed cell, with its SCF unconverged, 8 runs (spin-polarised, cell with vacuum): from 22 min (28 atoms, 25 k-points) to 5.8 h (84 atoms, 9 k-points) on 16 vCPUs (AMD EPYC), summing to 31 h.", "r²SCAN relaxation in a fixed cell, unfinished (56 atoms, 15 k-points, spin-polarised, cell with vacuum): 5.0 h on 32 vCPUs (AMD EPYC).", "r²SCAN relaxation in a fixed cell, 3 runs (spin-polarised, cell with vacuum): from 6.7 min (28 atoms, 25 k-points, 7 steps) to 17 min (56 atoms, 15 k-points, 6 steps) on 16 vCPUs (AMD EPYC), summing to 38 min.", "r²SCAN single point, 3 runs (spin-polarised, cell with vacuum): from 6.8 min (28 atoms, 64 k-points) to 33 min (56 atoms, 40 k-points) on 16 vCPUs (AMD EPYC), summing to 58 min.", "r²SCAN single point, with its SCF unconverged, 3 runs (28 atoms, spin-polarised): from 41 min (384 k-points) to 84 min (400 k-points) on 16 vCPUs (AMD EPYC), summing to 3.4 h.", "r²SCAN single point, with its SCF unconverged, 2 runs (56 atoms, 192 k-points, spin-polarised): 2.3 to 4.3 h each on 32 vCPUs (AMD EPYC).", "r²SCAN single point, 3 runs (28 atoms, spin-polarised): from 68 min (384 k-points) to 4.7 h (400 k-points) on 32 vCPUs (Intel Xeon), summing to 7.4 h.", "r²SCAN single point, out of memory (56 atoms, 192 k-points, spin-polarised): 3 s on 32 vCPUs (AMD EPYC).", "r²SCAN relaxation in a fixed cell (28 atoms, 25 k-points, spin-polarised, cell with vacuum, 6 steps): 67 min on 32 vCPUs (AMD EPYC).", "r²SCAN relaxation in a fixed cell, out of memory, 3 runs (84 atoms, 9 k-points, spin-polarised, cell with vacuum): 3 to 4 s each on 32 vCPUs (AMD EPYC), summing to 10 s.", "Together these used 1227 vCPU-hours."]}}